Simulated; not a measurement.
{"formula": "Ag14AuIn", "space_group": "Amm2", "property": "Bader charges", "method": {"name": "r²SCAN, with Bader's analysis of the density", "program": "our DFT code", "known_error": "In our tests on over 100 crystals, our DFT code's and VASP's mean charges of an element differed by 0.01 e in the median, and by about 0.3 e at most, in perchlorates, where our DFT code's match a calculation with all the electrons."}, "notes": ["Sites are numbered by element in the order of the structure's list, and are given only where an element's atoms differ by 0.05 e or more.", "A Bader charge is not an oxidation state: in a salt it's usually smaller, and in an alloy it also counts how the atoms share the space.", "Our own script averages the atoms' charges, and gives any maximum of the density on a bond between two like atoms of a non-metal or metalloid to those atoms.", "Electrons between the atoms, as in an electride, count as an atom's unless the density has a maximum there.", "The values leave out spin–orbit coupling."], "structure": {"cell": {"a": 9.54, "b": 5.805, "c": 10.147}, "sites": [["Ag", "2a", 0, 0, 0], ["Ag", "2a", 0, 0, 0.5004], ["Ag", "4c", 0.2464, 0, 0.1648], ["Ag", "4c", 0.2487, 0, 0.6657], ["Ag", "4d", 0, 0.2502, 0.2502], ["Ag", "4e", 0.5, 0.2492, 0.0807], ["Ag", "8f", 0.247, 0.2492, 0.9164], ["Au", "2b", 0.5, 0, 0.8315], ["In", "2b", 0.5, 0, 0.3302]], "relaxed_in": "r²SCAN", "starting_structure": "a calculated one from the Alexandria database"}, "values": {"mean_charges_e": {"Ag": 0.0, "Au": -0.48, "In": 0.55}, "charges_of_unlike_sites_e": {"Ag1": -0.01, "Ag2": 0.01, "Ag3": -0.04, "Ag4": 0.03, "Ag5": 0.0, "Ag6": -0.01, "Ag7": 0.0}, "mean_basin_volumes_Å3": {"Ag": 17.4, "Au": 20.5, "In": 17.4}}, "ground_state": {"method": "r²SCAN", "program": "our DFT code", "energy_above_hull_meV_per_atom": 7, "magnetic_order": "none"}, "run_times": {"this_property": ["Our DFT code, r²SCAN single point with Bader charges (16 atoms, 864 k-points): 1.9 min on 16 vCPUs (Intel Xeon)."]}}